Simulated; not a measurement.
{"formula": "TaTe2", "space_group": "R-3m", "property": "orbital make-up of the electronic states", "method": {"name": "r²SCAN+rVV10, with Löwdin's projections of the states", "program": "our DFT code", "known_error": "In our tests on 61 crystals, our DFT code and VASP agreed within 0.05 eV on a centre and 1 point on a share nine times in ten, but another choice of orbitals often changes a share by 10 to 60% of itself, and typically moves a centre by 0.1 eV, or by 0.3 for an early metal's d and 0.7 for a metal's p."}, "notes": ["Our DFT code projects the states on free atoms' orbitals, made orthogonal by Löwdin's method, and our own script averages over energy, so counts and shares are approximate.", "A shell's centre is the mean energy of the middle 80% of its filled states, over all its element's atoms, and its marks are the means around their 10% and 90% points. Its count includes its share of the bonds, so a formally empty shell has one too.", "Energies are from the Fermi level, and states are counted down to −17 eV. A shell may have gaps between its marks, so its centre is a mean and needn't be a level. Weight in a distant band can pull a mark far out, and the centre too.", "Densities of states are of both spins, and are converged to about 5%, except beside narrow peaks and in dips. Those at the Fermi level are averaged over about 0.1 eV, so beside a steep edge they take in its tail.", "The rest of the states lies in shells that aren't named, such as most elements' outer s, or in no orbital, as between the atoms. Most metals' empty p shells aren't projected on, so their neighbours' counts and shares take in part of that weight.", "These states are calculated without spin–orbit coupling, which would split Ta 5d and Te 5p."], "values": {"filled_shells": {"Ta 5d": {"electrons_per_atom": 4.1, "centre_eV": -2.84, "lower_mark_eV": null, "upper_mark_eV": -0.4}, "Te 5s": {"electrons_per_atom": 1.8, "centre_eV": -11.67, "lower_mark_eV": -12.6, "upper_mark_eV": -7.5}, "Te 5p": {"electrons_per_atom": 4.2, "centre_eV": -3.38, "lower_mark_eV": -5.4, "upper_mark_eV": -1.4}}, "states_at_the_fermi_level_per_eV_per_atom": 0.63, "mean_states_per_eV_per_atom_in_ranges_from_the_fermi_level": {"−1.5 to 0 eV": 0.45, "−0.3 to 0 eV": 0.6, "0 to 0.3 eV": 0.6, "0 to 1.5 eV": 0.53}, "shares_at_the_fermi_level_percent": {"Ta 5d": 72, "Te 5p": 24, "Te 5s": 1, "the rest": 4}, "states_at_the_fermi_level_per_eV_per_atom_of_its_element": {"Ta 5d": 1.35, "Te 5s": 0.009, "Te 5p": 0.23}}, "structure": {"cell": {"a": 3.687, "c": 21.109}, "sites": [["Ta", "3a", 0, 0, 0], ["Te", "6c", 0, 0, 0.2479]], "relaxed_in": "r²SCAN+rVV10", "starting_structure": "a calculated one from the Alexandria database"}, "ground_state": {"method": "r²SCAN+rVV10", "program": "our DFT code", "energy_above_hull_meV_per_atom": 41, "magnetic_order": "none"}, "notes_on_the_results": {"notes": ["Part of Ta 5d lies far down, among the s bands, which pull its lower mark down to −7.5 eV, so that isn't given as a value.", "Within 1.5 eV of the Fermi level the density of states, per eV and atom and averaged over about 0.1 eV, is highest (0.91) at +1.30 eV. Within 1.5 eV of the Fermi level it is lowest (0.23) at +0.65 eV.", "The remaining notes are on the crystal's structure and ground state.", "The crystal lies 41 meV per atom above another structure of this formula, one from the Materials Project in space group C2/m."]}, "run_times": {"this_property": ["Our DFT code, r²SCAN+rVV10 single point with density of states (3 atoms, 11×11×11 k-mesh, 21×21×21 k-mesh for the density of states): 12 s on 16 vCPUs (AMD EPYC)."]}}